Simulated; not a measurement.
{"molecule": "Rh(MeCp)(CO)", "what": "The cross section and rate for the ionisation of carbonyl(methylcyclopentadienyl)rhodium by electrons, with its polarisability, in the gas", "formula": "C7H7ORh", "ligands": {"MeCp": "methylcyclopentadienyl", "CO": "carbonyl"}, "about": "Each species is calculated as one molecule in vacuum, in its lowest form found. Molecules are chosen to fill series, and some have never been made.", "series": ["The ions of M(MeCp)(CO), in the gas", "The ions of Rh(CO)X, in the gas", "The ions of Rh(MeCp)L (L neutral), in the gas", "The ions of Rh(MeCp)(CO)ₙ, in the gas"], "method": {"structure": "The lowest form found of the neutral, a singlet, from starts that the learned potential OrbMol-v2 proposed. It was relaxed in ωB97X-D3(BJ), in PySCF.", "cross_section": "The binary-encounter-Bethe (BEB) model of Kim and Rudd (Phys. Rev. A 50, 3954), a formula with no fitted constant, on the binding and kinetic energies of Hartree–Fock orbitals from PySCF 2.15.1. Those are in def2-TZVP. The level with the largest share (88%) of the orbital that ωB97X-D3(BJ)'s ion lacks is moved to ωB97M-V's vertical ionisation energy, as is any that lies above that, and the others keep Hartree–Fock's energies, which are often too deep. The rates depend strongly on those levels, so they're rougher than the peak. It's the total over all the ions that a collision gives, but leaves out excitation followed by autoionisation. Orbitals of like energies are listed together. Atoms beyond Ne have that basis uncontracted, and SBKJC core potentials, after Huo and Kim (Chem. Phys. Lett. 319, 576). Ionisation from those cores is left out.", "on_G₀W₀'s_levels": "The same sum, on ωB97X-D3(BJ)'s orbitals in that basis, with their binding energies from PySCF's G₀W₀ (density-fitted, by analytic continuation), and with no level moved. Each estimates a band of the photoelectron spectrum, without spin–orbit coupling, though beyond about 20 eV a real band often breaks up into satellites. Levels that DFT puts deeper than 40 eV only keep DFT's energies, and are marked so. A level's make-up is Löwdin's, in the free atoms' orbitals.", "dipole_and_polarisability": "ωB97M-V without its VV10 term, in PySCF, with all electrons in x2c-TZVPPall and diffuse functions. The polarisability is the electronic part alone, from the dipole in small static fields."}, "checks_against_measurements": ["On 1 measured peak cross section of a transition metal's compound, BEB on Hartree–Fock's levels is off by 0.30 Å² (2.0%), but that is too few to judge. BEB on G₀W₀'s levels is off by 9.7%.", "The rates, and the cross sections away from the peak, aren't checked.", "On 23 measured first photoelectron bands of transition metals' compounds (mostly closed shells), G₀W₀ is off by a mean of 0.25 eV (2.6%) and at most 0.7 eV, which passes the limit of 5% that was set beforehand. Their deeper levels aren't checked.", "On 16 measured polarisabilities (of hydrides, halides, three metallocenes and OsO4), ωB97M-V is off by a mean of 0.31 Å³ (3.6%), which passes the limit of 6% that was set beforehand, as do its trends. It had no case like this one, so this counts as unchecked."], "doubts": ["Some of these results are doubtful; see the notes after them."], "vertical_ionisation_energy_eV": {"ωB97M-V": 6.83, "PBE0-D3(BJ)": 6.76, "r²SCAN-D4": 6.73, "B2GP-PLYP-D3(BJ)": 6.89}, "Hartree–Fock_orbitals_[binding_eV,kinetic_eV,electrons]": [[7.2, 43.0, 2, "moved to the ionisation energy"], [9.1, 44.4, 2], [10.4, 60.5, 2], [10.6, 70.8, 2], [11.4, 54.7, 2], [11.5, 68.1, 2], [13.7, 35.9, 2], [13.8, 32.1, 2], [14.3, 38.8, 2], [14.7, 35.3, 2], [15.6, 34.5, 2], [15.8, 28.5, 4], [16.9, 51.6, 4], [17.6, 50.2, 2], [18.7, 32.0, 2], [19.9, 33.7, 2], [20.4, 35.0, 2], [21.5, 67.4, 2], [24.4, 38.9, 2], [26.5, 41.7, 2], [27.7, 37.8, 2], [32.0, 38.3, 2], [40.3, 77.1, 2], [63.8, 64.7, 6], [101.2, 43.1, 2], [306.4, 436.0, 14], [561.4, 794.4, 2]], "BEB_cross_section_Å²": {"8 eV": 0.314, "10 eV": 0.966, "12 eV": 1.98, "15 eV": 3.88, "20 eV": 7.95, "30 eV": 14.4, "50 eV": 20.0, "70 eV": 21.4, "100 eV": 21.1, "200 eV": 17.2, "500 eV": 10.3, "1000 eV": 6.31}, "its_peak": {"eV": 78, "Å²": 21.5}, "BEB_rate_coefficient_for_Maxwellian_electrons_m³_per_s": {"kT = 2 eV": {"value": 1.2e-15, "with_the_methods'_highest_and_lowest_ionisation_energies": [1.2e-15, 1.3e-15]}, "kT = 3 eV": {"value": 6.6e-15, "with_the_methods'_highest_and_lowest_ionisation_energies": [6.5e-15, 6.8e-15]}, "kT = 5 eV": {"value": 3.3e-14, "with_the_methods'_highest_and_lowest_ionisation_energies": [3.3e-14, 3.4e-14]}, "kT = 10 eV": {"value": 1.5e-13, "with_the_methods'_highest_and_lowest_ionisation_energies": [1.5e-13, 1.5e-13]}}, "on_G₀W₀'s_levels": {"G₀W₀_levels_[binding_eV,kinetic_eV,electrons,make-up]": [[6.7, 51.9, 2, "54% C 2p, 38% Rh 4d"], [7.8, 61.4, 2, "73% Rh 4d"], [8.5, 69.1, 2, "87% Rh 4d"], [9.2, 63.9, 2, "70% Rh 4d, 20% C 2p"], [9.7, 50.9, 2, "44% C 2p, 44% Rh 4d"], [10.1, 49.0, 2, "51% C 2p, 42% Rh 4d"], [12.8, 35.7, 4, "76% C 2p"], [13.1, 37.4, 2, "82% C 2p"], [13.6, 34.8, 2, "72% C 2p, 21% H 1s"], [14.2, 35.5, 2, "66% C 2p, 25% H 1s"], [14.6, 36.5, 2, "57% C 2p"], [14.8, 29.7, 2, "62% C 2p, 31% H 1s"], [14.9, 50.4, 4, "56% O 2p, 34% C 2p"], [15.2, 48.7, 2, "36% C 2p, 26% O 2p"], [17.0, 33.4, 2, "59% C 2p, 21% H 1s"], [18.1, 36.1, 4, "49% C 2p, 22% C 2s"], [18.2, 62.5, 2, "37% O 2p, 26% C 2s"], [21.5, 39.9, 2, "45% C 2s, 29% C 2p"], [22.8, 42.5, 2, "55% C 2s, 30% C 2p"], [24.1, 38.7, 2, "57% C 2s, 23% C 2p"], [27.1, 38.9, 2, "64% C 2s, 24% C 2p"], [33.7, 78.2, 2, "58% O 2s"], [55.8, 65.2, 4, "99% Rh 4p", "DFT's"], [56.8, 64.8, 2, "97% Rh 4p", "DFT's"], [89.4, 43.8, 2, "96% Rh 4s", "DFT's"], [280.4, 435.5, 14, "99% C 1s", "DFT's"], [524.4, 793.7, 2, "100% O 1s", "DFT's"]], "BEB_cross_section_Å²": {"8 eV": 0.328, "10 eV": 1.4, "12 eV": 2.93, "15 eV": 5.5, "20 eV": 10.7, "30 eV": 18.1, "50 eV": 24.1, "70 eV": 25.4, "100 eV": 24.9, "200 eV": 20.0, "500 eV": 11.9, "1000 eV": 7.23}, "its_peak": {"eV": 74, "Å²": 25.5}, "BEB_rate_coefficient_for_Maxwellian_electrons_m³_per_s": {"kT = 2 eV": 1.7e-15, "kT = 3 eV": 9.1e-15, "kT = 5 eV": 4.5e-14, "kT = 10 eV": 1.9e-13}, "agreement": "Its first level, at 6.73 eV, is 1% below ωB97M-V's vertical ionisation energy. Its peak is 18% above that on Hartree–Fock's levels, and its rate at kT = 3 eV is 39% above theirs."}, "in_ωB97M-V": {"dipole_moment_D": 2.0, "mean_polarisability_Å³": 17.2}, "atoms_in_ωB97X-D3(BJ)_Å": "Rh 0.000 0.000 0.000; C 0.118 -1.865 1.272; C -1.069 -1.047 1.481; C -1.500 -0.465 2.796; C -1.912 -1.169 0.299; C -1.167 -1.869 -0.661; C 0.084 -2.298 -0.061; H 0.897 -2.057 2.009; H -2.043 -1.223 3.386; H -0.633 -0.132 3.384; H -2.170 0.395 2.647; H -2.911 -0.751 0.182; H -1.476 -2.082 -1.685; H 0.855 -2.880 -0.568; C 0.187 1.656 0.797; O 0.297 2.681 1.307", "notes_on_the_results": {"doubts": ["The triplet of Rh(MeCp)(CO) lies too close to its singlet to be sure of its spin."]}, "run_times": ["ωB97X-D3(BJ) relaxations of a neutral species, with its vibrations, and its single points in four functionals and with spin–orbit coupling, and its ions at that structure, its Hartree–Fock orbitals and its dipole in small fields, in PySCF (16 atoms): 2,783 s on 8 vCPUs (Intel Xeon).", "a repeat of a neutral's Hartree–Fock orbitals, in PySCF (16 atoms): 17 s on 16 vCPUs (Intel Xeon).", "ωB97X-D3(BJ) single points of a neutral and its cation, with the neutral's Hartree–Fock orbitals and G0W0 levels, in PySCF (16 atoms): 152 s on 8 vCPUs (AMD EPYC)."]}